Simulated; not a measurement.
{"property": "how strain changes a hop's barrier", "host": "polar Hf0.5Zr0.5O2 with its cations ordered", "formula": "HfZrO4", "defect": "an interstitial Ca", "symbol": "Ca_i", "method": "Plane-wave PAW DFT, in a supercell of 144 sites with one k-point away from Γ, Gaussian smearing of 0.01 eV and no symmetry, at 0 K and without vibrations, dispersion or spin–orbit coupling. The starts are the lowest form and the highest saddle of the lowest path for long-range travel that a search with elastic bands had found in r²SCAN, without strain and with an older build. r²SCAN relaxed the atoms to 0.005 eV/Å without strain, and to 0.01 at each strain of the series. The saddle, to twice those forces, came from a minimum-mode search that tested its curvature and order once but not its ends, and was mostly followed by relaxations across that mode and our own Newton steps along it. HSE06 and PBEsol each moved the atoms again, without strain. Each method has its own lattice and elastic constants, and its cutoff's middle is 570 eV in r²SCAN, 510 eV in HSE06 and 510 eV in PBEsol. Each relaxed cell was searched for lower electronic states. A strained one starts from the unstrained structure and magnetic order, so another form may come lower under strain. Dipoles come from the stress less the perfect supercell's, averaged over the defect's own symmetry. Charged formation energies have Kumagai and Oba's correction, with r²SCAN's static permittivity and its slope in the strain. Their dipoles take the band edge's own slope, in place of the program's estimated offset. A barrier is a plain difference of energies.", "known_error": "This kind missed its check against measurements. The main methods missed five measured migration volumes, all small, by 93% of their mean size on average. Only one was in a host with a gap, germanium, where r²SCAN has the right sign but over twice the size. No saddle's anisotropy was checked. A migration volume can depend on the supercell's size, mostly in oxides and Ge. In r²SCAN a larger supercell changed 13 of 77 migration volumes by over 10% and 0.5 Å³, with a median of 19% among those. Ten of them were among the 32 in oxides, and two among the five in Ge.", "definitions": "Strain and stress are positive in tension. The conventional cell's a lies along x and its b in the plane of x and y, and tensors are listed as xx, yy, zz, yz, xz and xy. The elastic dipole is minus the formation energy's slope in the strain, with the atoms' chemical potentials fixed. The relaxation volume is that energy's slope in the pressure, where 1 Å³ is 6.24 meV/GPa. It's the crystal's change of volume at a fixed number of sites. An atom's listed neighbours are only its nearest, and may leave out bonds that are over about a tenth longer. A charged defect's values depend on where its electrons go, and have the Fermi level tied to the valence band's top unless they name the conduction band. Where a strain splits either edge, dipoles and slopes take its mean. The barrier is the saddle's energy over the lowest form's, which needn't lie beside it, and leaves out the defect's formation. The migration dipole is the saddle's less the mean over the lowest form's orientations, and a positive migration volume means that pressure raises the barrier. Under biaxial strain the crystal is a film on the named plane with a free face, and under uniaxial stress a bar along the named direction with free sides, both by linear elasticity.", "notes": ["In the search its energy depended noticeably on the supercell's size.", "Another saddle on the path lay within 0.15 eV of this one, and could become the highest under strain.", "Another path's top lay within 0.15 eV of this saddle, and could come lower under strain.", "This charge needn't be the stable one at a given Fermi level.", "Without strain, one such path runs only along one line, or any equivalent one, and the search found none as low that spreads further."], "host_crystal": {"space_group": "Pc", "a_b_c_Å": {"r²SCAN": [5.265, 5.051, 5.078], "HSE06": [5.256, 5.046, 5.072], "PBEsol": [5.242, 5.034, 5.056]}, "β_in_r²SCAN_degrees": 90.2, "volume_per_atom_Å3": {"r²SCAN": 11.25, "HSE06": 11.21, "PBEsol": 11.12}, "bulk_modulus_GPa": {"r²SCAN": 214, "HSE06": 215, "PBEsol": 215}, "elastic_constants_in_r²SCAN_GPa": {"C11": 374, "C12": 143, "C13": 108, "C15": -1, "C22": 404, "C23": 130, "C25": 3, "C33": 395, "C35": 2, "C44": 92, "C46": -2, "C55": 89, "C66": 130}, "band_gap_eV": {"r²SCAN": 4.47, "HSE06": 5.63, "PBEsol": 3.93}, "gap_under_pressure_meV_per_GPa": {"r²SCAN": 13.0, "HSE06": 10.9, "PBEsol": 14.0}}, "lowest_form": {"charge": 2, "net_spin_μB": 0, "structure_in_r²SCAN": {"point_group_within_0.1_Å": "1", "in_words": "One Ca lies between the sites, with 6 O at 2.08 to 2.39 Å, 1 O at 2.62 Å, 1 Zr at 2.76 Å and 4 Hf at 2.79 to 2.87 Å. The host's other largest moves are Zr by 0.60 Å, O by 0.50 Å, O by 0.34 Å and O by 0.33 Å.", "nearest_atoms_Å": ["Ca 0.00 0.00 0.00", "O -1.05 -1.17 -1.36", "O 1.46 1.33 0.90", "O 0.46 -1.56 1.46", "O 0.96 1.22 -1.59", "O -1.33 1.58 0.92", "O 1.66 -1.42 -0.96", "O -2.02 -0.80 1.46", "Zr -0.27 -0.07 2.74", "Hf 0.03 2.78 -0.24", "Hf -0.05 -2.78 -0.40", "Hf -2.83 0.21 -0.30", "Hf 2.84 0.23 -0.32", "O 1.49 -1.30 3.85", "O -1.01 -0.89 4.33"]}, "Bader_charges_and_volumes_in_r²SCAN": "Ca +1.40 e and 9.1 Å³; the perfect host's Hf +2.73 e and 9.8 Å³; the perfect host's O -1.36 e and 12.0 Å³; the perfect host's Zr +2.70 e and 9.9 Å³", "elastic_dipole_eV": {"r²SCAN": [28.8, 26.8, 25.3, -1.3, -2.7, 0.2], "HSE06": [29.8, 26.8, 26.0, -1.3, -2.6, 0.7], "PBEsol": [26.1, 25.0, 23.6, -1.6, -2.9, -0.2]}, "relaxation_volume_Å3": {"r²SCAN": 20.2, "HSE06": 20.6, "PBEsol": 18.6}, "relaxation_volume_with_the_Fermi_level_at_the_conduction_band_Å3": {"r²SCAN": 24.4, "HSE06": 24.1, "PBEsol": 23.0}}, "saddle": {"charge": 2, "net_spin_μB": 0, "structure_in_r²SCAN": {"point_group_within_0.1_Å": "1", "in_words": "One Ca lies between the sites, with 5 O at 2.07 to 2.33 Å, 1 Zr at 2.62 Å and 1 Hf at 2.71 Å. One Zr lies between the sites, with 6 O at 2.01 to 2.22 Å and 1 Ca at 2.62 Å. One O has 1 Zr at 2.04 Å, 1 Ca at 2.07 Å, 2 Hf at 2.14 to 2.16 Å and 3 O at 2.40 to 2.43 Å, and lies 0.86 Å from a site of O, which in the perfect crystal has 4 neighbours at a mean 2.19 Å. A site of Zr, which in the perfect crystal has 7 neighbours at a mean 2.17 Å, is empty, with 1 O at 1.73 Å, 2 O at 1.97 to 2.03 Å, 1 O at 2.40 Å, 2 O at 2.57 to 2.61 Å and 1 O at 3.10 Å from its middle. The host's other largest moves are O by 0.83 Å, O by 0.72 Å, O by 0.62 Å and O by 0.56 Å.", "nearest_atoms_Å": ["Zr -1.59 0.70 0.94", "O 1.52 -1.33 -1.11", "Ca 0.67 0.39 -0.33", "O -1.33 -0.74 -0.72", "O 0.72 -0.70 1.62", "O -2.47 1.60 -0.62", "O -0.12 2.20 0.34", "O -1.16 1.18 2.88", "Zr 2.10 -2.26 0.60", "O -2.07 -1.05 1.89", "O -3.40 1.49 1.76", "Hf -0.25 -2.16 -1.98", "Hf 2.63 0.18 -2.20", "O 2.73 1.21 -0.18", "O 0.81 -0.76 -3.34", "O 3.89 -0.93 -0.86", "O 0.20 -3.13 -0.18", "O -4.75 1.68 4.39"]}, "Bader_charges_and_volumes_in_r²SCAN": "Ca +1.44 e and 10.0 Å³; Zr +2.54 e and 9.8 Å³; O -1.32 e and 10.3 Å³", "elastic_dipole_eV": {"r²SCAN": [37.6, 26.7, 27.3, 4.0, -8.2, -5.9], "HSE06": [38.5, 25.9, 28.0, 3.4, -8.4, -5.7], "PBEsol": [35.0, 25.3, 25.8, 3.8, -7.4, -6.3]}, "relaxation_volume_Å3": {"r²SCAN": 23.1, "HSE06": 23.5, "PBEsol": 21.4}, "relaxation_volume_with_the_Fermi_level_at_the_conduction_band_Å3": {"r²SCAN": 27.3, "HSE06": 27.0, "PBEsol": 25.9}}, "hop": {"largest_moves_between_its_ends": "Ca by (2.2, 0.0, 2.5) Å", "barrier_eV": {"r²SCAN": 2.24, "HSE06": 2.22, "PBEsol": 2.07}, "migration_dipole_eV": {"r²SCAN": [8.9, 0.0, 2.0, 4.0, -5.4, -5.9], "HSE06": [8.7, -0.8, 2.0, 3.4, -5.7, -5.7], "PBEsol": [8.9, 0.4, 2.2, 3.8, -4.5, -6.3]}, "migration_volume_Å3": {"r²SCAN": 3.0, "HSE06": 2.9, "PBEsol": 2.9}, "slopes_of_the_barrier": {"meV_per_%_of_biaxial_strain": {"(0 0 1)": {"r²SCAN": -76, "HSE06": -68, "PBEsol": -78}}, "meV_per_%_of_strain_under_uniaxial_stress": {"[1 0 0]": {"r²SCAN": -83, "HSE06": -85, "PBEsol": -82}}}, "classical_rates_with_an_assumed_prefactor_of_1e13_per_s": {"at_400_°C": {"log10_of_hops_per_s": {"r²SCAN": -3.8, "HSE06": -3.6, "PBEsol": -2.5}, "factor_at_1_GPa_of_pressure": {"r²SCAN": 0.73, "HSE06": 0.73, "PBEsol": 0.73}, "range_of_the_methods_in_decades": 1.2}}}, "agreement_of_the_methods": "Each of the defect's volumes and slopes has 3 methods. Of the 7 that aren't close to zero, they agree on every sign, and their range is a median 5% of the largest size.", "series_in_r²SCAN": {"hydrostatic_pressure": {"volume_change_%": [-1.5, 0.0, 1.5], "pressure_GPa": [3.35, 0.0, -3.07], "lowest_form": {"mean_distance_from_Ca_to_its_5_nearest_O_Å": [2.175, 2.183, 2.19]}, "saddle": {"mean_distance_from_Ca_to_its_4_nearest_O_Å": [2.131, 2.155, 2.176]}, "barrier_eV": [2.307, 2.239, 2.191]}, "biaxial_strain_on_(0 0 1)": {"strain_%": [-2.0, -1.0, 0.0, 1.0, 2.0], "stress_GPa": [-10.07, -4.84, 0.0, 4.34, 8.03], "volume_change_per_unit_strain": 1.4, "lowest_form": {"mean_distance_from_Ca_to_its_5_nearest_O_Å": [2.173, 2.178, 2.183, 2.188, 2.188]}, "saddle": {"mean_distance_from_Ca_to_its_4_nearest_O_Å": [2.1, 2.124, 2.155, 2.192, 2.222]}, "barrier_eV": [2.373, 2.311, 2.239, 2.161, 2.101]}, "uniaxial_stress_along_[1 0 0]": {"strain_%": [-1.0, 0.0, 1.0], "stress_GPa": [-3.23, 0.0, 3.01], "volume_change_per_unit_strain": 0.53, "lowest_form": {"mean_distance_from_Ca_to_its_5_nearest_O_Å": [2.186, 2.183, 2.178]}, "saddle": {"mean_distance_from_Ca_to_its_4_nearest_O_Å": [2.149, 2.155, 2.16]}, "barrier_eV": [2.314, 2.239, 2.152]}}, "run_times": ["r²SCAN relaxation and search for lower states of the perfect supercell, in the DFT code (144 atoms): 185 s on 8 vCPUs (AMD EPYC).", "r²SCAN relaxation and search for lower states, in the DFT code (145 atoms): 236 s on 8 vCPUs (AMD EPYC).", "r²SCAN relaxations and searches for lower states under strain of the perfect supercell, in the DFT code, 3 runs (144 atoms): 378 to 863 s each on 8 vCPUs (AMD EPYC).", "r²SCAN relaxations and searches for lower states under strain, in the DFT code (145 atoms): 2,720 s on 8 vCPUs (Intel Xeon).", "r²SCAN saddle search and search for lower states, in the DFT code (145 atoms): 2,843 s on 8 vCPUs (Intel Xeon).", "r²SCAN saddle searches and searches for lower states under strain, in the DFT code (145 atoms): 4,614 s on 8 vCPUs (Intel Xeon).", "HSE06 relaxation and search for lower states of the perfect supercell, in the DFT code (144 atoms): 38 s on one H100.", "HSE06 relaxation and search for lower states, in the DFT code (145 atoms): 38 s on one H100.", "HSE06 saddle search and search for lower states, in the DFT code (145 atoms): 60 s on one H100.", "PBEsol relaxation and search for lower states of the perfect supercell, in the DFT code (144 atoms): 92 s on 8 vCPUs (AMD EPYC).", "PBEsol relaxation and search for lower states, in the DFT code (145 atoms): 334 s on 8 vCPUs (Intel Xeon).", "PBEsol saddle search and search for lower states, in the DFT code (145 atoms): 198 s on 8 vCPUs (AMD EPYC)."]}